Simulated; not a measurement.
{"formula": "Hg3PaSe2F6", "space_group": "C2/m", "property": "electric field gradients and quadrupole couplings", "method": {"name": "r²SCAN+rVV10", "program": "dft", "known_error": "These runs use the DFT code's usual PAW data, as the ground state did."}, "notes": ["The gradients are for atoms at rest. Vzz is the tensor's principal value of largest size. A coupling is the size of eQVzz/h, for the isotope's tabulated quadrupole moment Q (Stone, IAEA, INDC(NDS)-0833, 2021). A site's number counts its element's sites in the structure's order.", "Spin–orbit coupling is left out, which can move the gradients at and beside Hg and Pa. In our tests it moved some heavy elements' by next to nothing, and Bi's in Bi₂Se₃ by over half.", "The gradients are those of the magnetic state, whose order, uneven filling of the orbitals or slight distortion can give a site a gradient or an asymmetry that the structure's symmetry forbids. Where it makes a site's atoms differ, the largest is given. An NQR line leaves out the hyperfine field of that order, which would split it.", "The remaining notes are on the crystal's structure and ground state.", "Few compounds of Pa have been made, so a missing competing phase is likelier than usual.", "r²SCAN+rVV10 can choose the wrong magnetic order, or give one to a crystal that really has none."], "caution": "The crystal's structure or ground state is in some doubt; see the notes after the results.", "structure": {"cell": {"a": 14.848, "b": 7.778, "c": 4.046, "beta": 97.69}, "sites": [["Hg", "2a", 0, 0, 0], ["Hg", "4e", 0.25, 0.25, 0], ["Pa", "2d", 0, 0.5, 0.5], ["Se", "4i", 0.1879, 0, 0.281], ["F", "4i", 0.4186, 0, 0.9537], ["F", "8j", 0.0892, 0.2896, 0.5545]], "relaxed_in": "r²SCAN+rVV10", "starting_structure": "a calculated one from the Alexandria database"}, "values": {"sites": {"Hg1": {"Vzz_1e21_V_per_m2": -33.7, "asymmetry": 0.11, "Vzz_axis": "towards a neighbouring Se", "isotope": "201Hg", "quadrupole_coupling_size_MHz": 315, "highest_NQR_line_MHz": 158}, "Hg2": {"Vzz_1e21_V_per_m2": -64.3, "asymmetry": 0.22, "Vzz_axis": "towards a neighbouring Se", "isotope": "201Hg", "quadrupole_coupling_size_MHz": 602, "highest_NQR_line_MHz": 303}, "Pa": {"Vzz_1e21_V_per_m2": null}, "Se": {"Vzz_1e21_V_per_m2": -21.2, "asymmetry": 0.55}, "F1": {"Vzz_1e21_V_per_m2": 5.18, "asymmetry": 0.59}, "F2": {"Vzz_1e21_V_per_m2": 4.09, "asymmetry": 0.05}}}, "ground_state": {"method": "r²SCAN+rVV10", "program": "dft", "energy_above_hull_meV_per_atom": 35, "magnetic_order": "antiferromagnetic"}, "notes_on_the_results": {"notes": ["In 10²¹ V/m², Vzz comes out as +38.5 (asymmetry 0.58) at Pa. That isn't given as a value, since the f shell may be partly filled, and this calculation can't be relied on for which of its orbitals are filled.", "We haven't compared a gradient at Hg1 and Hg2 with measurement, so the known error doesn't cover it.", "The remaining notes are on the crystal's structure and ground state.", "The ground state's band edges weren't searched for again with spin–orbit coupling, so its gap with that may be too wide.", "In r²SCAN+rVV10, a gap as narrow as this crystal's is often half the real one, or less."]}, "run_times": {"this_property": ["r²SCAN+rVV10 single point with electric field gradients (24 atoms, 240 k-points, spin-polarised): 3.0 min on 16 vCPUs (Intel Xeon)."]}}